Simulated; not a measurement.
{"formula": "BiPdSbO6", "space_group": "P-31c", "property": "electric field gradients and quadrupole couplings", "method": {"name": "r²SCAN", "program": "dft", "known_error": "In our tests on 74 crystals, 83 quadrupole couplings of various elements lay typically 10% from the measured ones, and within 25% four times in five, though small ones can be far off."}, "notes": ["The gradients are for atoms at rest. Vzz is the tensor's principal value of largest size. A coupling is the size of eQVzz/h, for the isotope's tabulated quadrupole moment Q (Stone, IAEA, INDC(NDS)-0833, 2021, and for Bi arXiv:2503.19488). The gradients are calculated with harder PAW data than usual, which can change the gradients at elements other than Bi by about a tenth.", "Spin–orbit coupling is left out, which can move the gradients at and beside Bi and Sb. In our tests it moved some heavy elements' by next to nothing, and Bi's in Bi₂Se₃ by over half.", "The remaining notes are on the crystal's structure and ground state.", "In our tests on compounds of Rh, Ir, Pd, Pt or Au with oxygen or a halogen, the gap in r²SCAN was typically 30 to 50% narrower than HSE06's, which may itself be too wide."], "structure": {"cell": {"a": 5.239, "c": 9.979}, "sites": [["Bi", "2b", 0, 0, 0], ["Pd", "2c", "1/3", "2/3", 0.25], ["Sb", "2d", "2/3", "1/3", 0.25], ["O", "12i", 0.0008, 0.3648, 0.6404]], "relaxed_in": "r²SCAN", "starting_structure": "a calculated one from the Alexandria database"}, "values": {"sites": {"Bi": {"Vzz_1e21_V_per_m2": -12.7, "asymmetry": 0.0, "Vzz_axis": "along c", "isotope": "209Bi", "quadrupole_coupling_size_MHz": 129, "highest_NQR_line_MHz": 21.5}, "Pd": {"Vzz_1e21_V_per_m2": null}, "Sb": {"Vzz_1e21_V_per_m2": 5.75, "asymmetry": 0.0, "isotope": "121Sb", "quadrupole_coupling_size_MHz": 75.5, "highest_NQR_line_MHz": 22.6}, "O": {"Vzz_1e21_V_per_m2": -12.7, "asymmetry": 0.38, "isotope": "17O", "quadrupole_coupling_size_MHz": 7.89, "highest_NQR_line_MHz": 2.3}}}, "ground_state": {"method": "r²SCAN", "program": "dft", "energy_above_hull_meV_per_atom": 0, "magnetic_order": "none"}, "notes_on_the_results": {"notes": ["In 10²¹ V/m², Vzz comes out as −1.75 (asymmetry 0.00) at Pd. That isn't given as a value, since it's what is left of large parts that cancel, on which our codes have disagreed.", "By Löwdin's projections, Bi's p orbital along the axis of Vzz holds 0.51 electrons, and the two across it 0.46 each on average. These counts move charge from anions to cations, so they compare only between sites with like neighbours, and to about 0.03 electron. In our tests an imbalance of under 0.2 electron followed the gradient poorly."]}, "run_times": {"this_property": ["r²SCAN single point with electric field gradients (18 atoms, 196 k-points, 800 eV cutoff): 30 s on 4 vCPUs (AMD EPYC).", "r²SCAN single point (18 atoms, 196 k-points): 17 s on 4 vCPUs (AMD EPYC).", "Together these used 3.1 vCPU-minutes."]}}